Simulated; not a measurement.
{"subject": "A step of wet etching: the Ge–H bond of Ge(GeH₃)₂(OH)–H, attacked in water by HF, with 3 further water molecules", "context": "The cluster is a free molecule that stands for one site of germanium, with no lattice to hold it. The etchant is met in dilute HF. Clusters and etchants are crossed systematically, so this needn't be a workable etch, and one step's rate isn't a film's etch rate.", "cluster_smiles": "[OH][Ge:1]([GeH3])([GeH3])[H:2]", "etchant_smiles": "[FH:3]", "numbered_atoms": "1 is the centre, 2 leaves it, and 3 or an atom like it attacks. Protons on N, O, S and halogens are free to move, so the names are of the starting forms.", "total_charge": 0, "method": {"search": "A learned potential (OrbMol-v2), with a correction for the solvent that we fitted to DFT, searched at random for the complexes, intermediates and saddles, with protons passing directly or by way of the other molecules. It kept only paths on which the named etchant breaks the named bond, though a water may bind the centre too, and which leave the cluster's other bonds whole. So an attack by another of the molecules, on another bond or on a capping group may be faster. Most of that search ran on a quicker network that we taught to copy the potential, which then refined the lowest. All structures are closed shells, so no path by way of radicals, or of the solid's own electrons and holes, was searched.", "structures_and_vibrations": "B3LYP-D4 in PySCF, in a C-PCM continuum of water with SMD's radii (but at least 2 Å for metals), then converged the lowest candidates, followed each saddle downhill to both its ends by relaxations in short steps, and gave the vibrations, by differences of its forces. Its basis is def2-SVP on H to F, and def2-TZVP on heavier atoms without the main groups' f functions, with diffuse functions on N, chalcogens and halogens. Every structure, vibration and energy here is from DFT or beyond. ", "energies": "Final energies are single points by PySCF, in the def2-TZVPD basis with density fitting, in SMD's continuum of water at 25 °C, with SMD18's radii for Br and I and at least 2 Å for each metal. Elements past Kr have def2's scalar-relativistic core potentials, and there is no other relativity, no spin–orbit coupling and no counterpoise correction. The second continuum is C-PCM, with 1.2 times the van der Waals radii (1.32 Å for H, and at least 2.4 Å for metals) and no surface tensions. The values in a vacuum are on the same structures. There most ions with two or more negative charges don't bind their last electrons, which only the basis holds in. CCSD(T) is a composite estimate of its basis limit in a vacuum, with ωB97M-V's solvation energy added: Hartree–Fock in quadruple zeta, MP2's correlation extrapolated from triple and quadruple zeta (both by PySCF), and Psi4's DLPNO-CCSD(T) less its local MP2 in triple zeta, with its normal cut-offs, but for a tight one on pairs and looser ones on triples. The bases are jun-cc-pV(n+d)Z for H, B to F and Al to Cl, cc-pwCVnZ for the d block, and aug-cc-pwCVnZ less its highest diffuse shell for the heavier p block, with core potentials from Cu on. The d block's outer cores and the heavier p block's d shells are correlated, and other cores are frozen. On 14 small reactions of ours, the local approximation was 0.014 eV (0.6% of their mean size) from canonical CCSD(T) on average, and at most 0.04 eV (3%), and bound every complex a little too weakly.", "charges_and_bond_orders": "Charges, Wiberg's bond orders (both in intrinsic atomic orbitals) and frontier levels are ωB97M-V's in SMD. Atoms are numbered by their lines in that point's own structure, and angles are in degrees.", "free_energies": "A free energy adds to each method's energy the zero-point and thermal terms of a rigid rotor and harmonic oscillator, with Grimme's free-rotor entropy for soft modes, at 1 mol/L. Each state is the lowest arrangement that was found for it, with no symmetry number or entropy of conformers, so values are for one bond. Changes of conformer and of hydrogen bonds, the moves of protons away from an intermediate's centre or within the reactants' and products' complexes, and a metal's uptake of water are all taken to be fast.", "barriers_and_rates": "The barrier is the largest rise in free energy along the path, from the separate reactants, their complex, or any intermediate that is reached before that rise's top. B3LYP-D4, with estimated thermal terms, judges which minima off the path are so reached. But where such a minimum seemed deep enough to raise the barrier, and its way in lay within about 30 kJ/mol of that top, ωB97M-V at 25 °C settles it for all methods. Every method's barrier is along the path that is lowest by ωB97M-V, which needn't be its own lowest. Rates are Eyring's, with no tunnelling or recrossing. The continuum is that of pure water at 25 °C at every temperature, which is a rough stand-in for a hot or concentrated bath, and its own entropy is counted in the energy. Bringing molecules together costs a gas's entropy here, so a barrier from the separate reactants probably grows too fast with temperature, by roughly 15 kJ/mol in 100 K, and these rates give no reliable activation energy."}, "known_errors": "These calculations missed their check against measurements, in every method. On 31 measured rates of molecules in water, ωB97M-V's barriers are 13 kJ/mol (17%) off on average, which is over a hundredfold in rate. It orders 49 of 53 clearly different pairs of molecules' rates rightly, but its differences are about as far off as the measured ones are large. Against 19 etch rates of Si, Ge and their compounds, each taken as one site's barrier, it's 27 kJ/mol (30%) off, and orders only 16 of 21 clear pairs rightly, so it doesn't predict selectivities. Its 22 activation energies are 30 kJ/mol (51%) too low on average. No molecule tested an oxidation, fluoride's attack on Si, or any bond of Si or Ge but Si–O, and nothing tested HfO₂, ZrO₂, a low-k film or any III–V compound but AlN. For bonds of Ge, ωB97M-V rightly makes SiGe slower than Si in TMAH, but with a barrier 40 kJ/mol (46%) too high. That of Ge in H₂O₂ is 57 (83%) too high, which wrongly makes it slower than Si there, though it really etches far faster. In our own tests, three new searches in place of the one, with an earlier and less thorough way of following them up, moved 102 barriers by 4 kJ/mol (6%) on average, 13 of them by over 10, and by at most 26. Converging and vibrating the structures again in a triple-zeta basis on every atom moved 21 smaller cases' barriers by 1.2 kJ/mol (1.4%) on average, and by at most 4. The forces leave out the grid's response. Adding it, on a finer grid, moved 34 structures' free energies by 0.3 kJ/mol on average (0.4% of a typical barrier), and by at most 3.", "separate_reactants": {"about": "The zero of every level is the cluster alone at 1 mol/L, and the etchant together with its waters at 1 mol/L, each in the continuum.", "cluster": {"centre": "Ge2", "centre's_charge": 0.59, "centre's_neighbours": [{"atoms": "Ge2–H6", "group": "H, which leaves", "length_ang": 1.544, "bond_order": 0.95, "charge": -0.09}, {"atoms": "Ge2–O1", "group": "OH", "length_ang": 1.845, "bond_order": 0.73, "charge": -0.89, "hydrogen_bonds_accepted": 0, "angle_from_the_leaving_atom": 101}, {"atoms": "Ge2–Ge3", "group": "GeH₃", "length_ang": 2.444, "bond_order": 0.96, "charge": 0.25, "angle_from_the_leaving_atom": 112}, {"atoms": "Ge2–Ge4", "group": "GeH₃", "length_ang": 2.443, "bond_order": 0.96, "charge": 0.25, "angle_from_the_leaving_atom": 112}], "highest_filled_eV": -9.004, "lowest_empty_eV": 1.026}, "etchant_with_its_waters": {"molecules": "HF + 3 H₂O", "highest_filled_eV": -11.694}}, "mechanism": "direct: no adduct of the new group was found to lie on the path", "lowest_path_found": [{"point": "the reactants' complex", "molecules": "Ge₃H₈O + HF + 3 H₂O", "free_energy_at_25_C_kJ_per_mol": {"ωB97M-V": 19.0, "PBE0-D3(BJ)": 14.6, "r²SCAN-D4": 16.0, "LC-ωPBE-D3(BJ)": 17.2, "ωB97M-V in C-PCM": 25.3}, "energy_without_thermal_terms_by_ωB97M-V_kJ_per_mol": -36.5, "centre": "Ge2", "centre's_charge": 0.56, "centre's_neighbours": [{"atoms": "Ge2–H5", "group": "H, which leaves", "length_ang": 1.542, "bond_order": 0.95, "charge": -0.07}, {"atoms": "Ge2–O1", "group": "OH", "length_ang": 1.872, "bond_order": 0.67, "charge": -0.78, "hydrogen_bonds_accepted": 1, "angle_from_the_leaving_atom": 101}, {"atoms": "Ge2–Ge3", "group": "GeH₃", "length_ang": 2.443, "bond_order": 0.96, "charge": 0.26, "angle_from_the_leaving_atom": 113}, {"atoms": "Ge2–Ge4", "group": "GeH₃", "length_ang": 2.44, "bond_order": 0.97, "charge": 0.28, "angle_from_the_leaving_atom": 114}]}, {"point": "saddle 1", "what": "Between the two ends of its descents, Ge2–F6 forms, Ge2–H5 breaks and H19 moves from O7 to H5.", "unstable_mode_per_cm": "1005i", "that_mode_mostly_changes": ["H5–H19", "O7–H19"], "free_energy_at_25_C_kJ_per_mol": {"ωB97M-V": 125.9, "PBE0-D3(BJ)": 117.2, "r²SCAN-D4": 102.8, "LC-ωPBE-D3(BJ)": 130.6, "ωB97M-V in C-PCM": 129.0}, "energy_without_thermal_terms_by_ωB97M-V_kJ_per_mol": 76.8, "centre": "Ge2", "centre's_charge": 0.81, "centre's_neighbours": [{"atoms": "Ge2–H5", "group": "H, which leaves", "length_ang": 1.859, "bond_order": 0.42, "charge": -0.28}, {"atoms": "Ge2–O1", "group": "OH", "length_ang": 1.867, "bond_order": 0.66, "charge": -0.8, "hydrogen_bonds_accepted": 2, "angle_from_the_leaving_atom": 87}, {"atoms": "Ge2–Ge3", "group": "GeH₃", "length_ang": 2.441, "bond_order": 0.93, "charge": 0.28, "angle_from_the_leaving_atom": 87}, {"atoms": "Ge2–Ge4", "group": "GeH₃", "length_ang": 2.441, "bond_order": 0.93, "charge": 0.28, "angle_from_the_leaving_atom": 87}, {"atoms": "Ge2–F6", "group": "F", "length_ang": 1.943, "bond_order": 0.41, "charge": -0.69, "hydrogen_bonds_accepted": 0, "angle_from_the_leaving_atom": 173}], "other_changing_bonds": [{"atoms": "H5–H19", "length_ang": 1.063, "bond_order": 0.34}, {"atoms": "O7–H19", "length_ang": 1.174, "bond_order": 0.47}]}, {"point": "the products' complex", "molecules": "Ge₃H₇OF + H₂ + 3 H₂O", "free_energy_at_25_C_kJ_per_mol": {"ωB97M-V": -10.8, "PBE0-D3(BJ)": -1.2, "r²SCAN-D4": -9.9, "LC-ωPBE-D3(BJ)": -4.3, "ωB97M-V in C-PCM": 0.3}, "energy_without_thermal_terms_by_ωB97M-V_kJ_per_mol": -47.9, "centre": "Ge2", "centre's_charge": 0.96, "centre's_neighbours": [{"atoms": "Ge2–H5", "group": "H₂, which leaves", "length_ang": 3.939, "bond_order": 0, "charge": 0.01}, {"atoms": "Ge2–O1", "group": "OH", "length_ang": 1.814, "bond_order": 0.78, "charge": -0.85, "hydrogen_bonds_accepted": 1}, {"atoms": "Ge2–Ge3", "group": "GeH₃", "length_ang": 2.449, "bond_order": 0.94, "charge": 0.28}, {"atoms": "Ge2–Ge4", "group": "GeH₃", "length_ang": 2.452, "bond_order": 0.93, "charge": 0.26}, {"atoms": "Ge2–F6", "group": "F", "length_ang": 1.824, "bond_order": 0.57, "charge": -0.61, "hydrogen_bonds_accepted": 0}]}], "barrier": {"at_25_C_kJ_per_mol": {"ωB97M-V": 125.9, "PBE0-D3(BJ)": 117.2, "r²SCAN-D4": 102.8, "LC-ωPBE-D3(BJ)": 130.6, "ωB97M-V in C-PCM": 129.0}, "range_over_the_methods_kJ_per_mol": 27.8, "that_range_as_percent_of_ωB97M-V's_barrier": 22, "by_ωB97M-V_it_runs": "from the separate reactants to saddle 1", "its_parts_by_ωB97M-V_kJ_per_mol": {"energy_in_a_vacuum": 68.6, "the_continuum": 8.2, "zero_point_energy": -3.1, "thermal_enthalpy": -0.5, "minus_T_times_entropy": 52.8}, "the_same_rise_by_the_structures'_B3LYP-D4_kJ_per_mol": 122.8}, "rates": [{"celsius": 25, "barrier_by_ωB97M-V_kJ_per_mol": 125.9, "log10_of_the_rate_per_second_with_1_mol_per_L_of_etchant": {"ωB97M-V": -9.3, "PBE0-D3(BJ)": -7.7, "r²SCAN-D4": -5.2, "LC-ωPBE-D3(BJ)": -10.1, "ωB97M-V in C-PCM": -9.8}, "log10_of_the_dilute_rate_constant_from_the_separate_reactants_by_ωB97M-V_L_per_mol_s": -9.3}, {"celsius": 80, "barrier_by_ωB97M-V_kJ_per_mol": 136.2, "log10_of_the_rate_per_second_with_1_mol_per_L_of_etchant": {"ωB97M-V": -7.3, "PBE0-D3(BJ)": -6.0, "r²SCAN-D4": -3.8, "LC-ωPBE-D3(BJ)": -8.0, "ωB97M-V in C-PCM": -7.7}}], "another_path": {"mechanism": "associative: the centre takes a new group, and the bond breaks afterwards", "points": ["the reactants' complex", {"point": "saddle 2", "what": "Between the two ends of its descents, Ge2–F6 forms, H18 moves from O7 to O9, H19 moves from F6 to O7, H21 moves from O8 to O1 and H22 moves from O9 to O8.", "unstable_mode_per_cm": "450i", "that_mode_mostly_changes": ["O8–H22", "O9–H22"], "free_energy_at_25_C_kJ_per_mol": {"ωB97M-V": 65.6, "PBE0-D3(BJ)": 64.9, "r²SCAN-D4": 54.7, "LC-ωPBE-D3(BJ)": 64.1, "ωB97M-V in C-PCM": 71.1}, "energy_without_thermal_terms_by_ωB97M-V_kJ_per_mol": 12.3, "centre": "Ge2", "centre's_charge": 0.58, "centre's_neighbours": [{"atoms": "Ge2–H5", "group": "H, which leaves", "length_ang": 1.535, "bond_order": 0.93, "charge": -0.1}, {"atoms": "Ge2–O1", "group": "OH", "length_ang": 1.969, "bond_order": 0.52, "charge": -0.87, "hydrogen_bonds_accepted": 1, "angle_from_the_leaving_atom": 89}, {"atoms": "Ge2–Ge3", "group": "GeH₃", "length_ang": 2.437, "bond_order": 0.96, "charge": 0.25, "angle_from_the_leaving_atom": 122}, {"atoms": "Ge2–Ge4", "group": "GeH₃", "length_ang": 2.433, "bond_order": 0.97, "charge": 0.27, "angle_from_the_leaving_atom": 117}, {"atoms": "Ge2–F6", "group": "F", "length_ang": 2.225, "bond_order": 0.23, "charge": -0.71, "hydrogen_bonds_accepted": 1, "angle_from_the_leaving_atom": 82}], "other_changing_bonds": [{"atoms": "O1–H21", "length_ang": 1.523, "bond_order": 0.2}, {"atoms": "O7–H18", "length_ang": 1.545, "bond_order": 0.19}, {"atoms": "O8–H21", "length_ang": 1.035, "bond_order": 0.64}, {"atoms": "O8–H22", "length_ang": 1.276, "bond_order": 0.36}, {"atoms": "O9–H18", "length_ang": 1.031, "bond_order": 0.65}, {"atoms": "O9–H22", "length_ang": 1.153, "bond_order": 0.47}]}, {"point": "intermediate 1", "what": "an adduct", "molecules": "Ge₃H₉OF + 3 H₂O", "free_energy_at_25_C_kJ_per_mol": {"ωB97M-V": 5.8, "PBE0-D3(BJ)": 15.8, "r²SCAN-D4": 12.3, "LC-ωPBE-D3(BJ)": 11.0, "ωB97M-V in C-PCM": 4.4}, "energy_without_thermal_terms_by_ωB97M-V_kJ_per_mol": -49.4, "centre": "Ge2", "centre's_charge": 0.58, "centre's_neighbours": [{"atoms": "Ge2–H5", "group": "H, which leaves", "length_ang": 1.536, "bond_order": 0.94, "charge": -0.08}, {"atoms": "Ge2–O1", "group": "OH₂", "length_ang": 2.522, "bond_order": 0.16, "charge": -0.76, "hydrogen_bonds_accepted": 0, "angle_from_the_leaving_atom": 77}, {"atoms": "Ge2–Ge3", "group": "GeH₃", "length_ang": 2.439, "bond_order": 0.97, "charge": 0.27, "angle_from_the_leaving_atom": 119}, {"atoms": "Ge2–Ge4", "group": "GeH₃", "length_ang": 2.436, "bond_order": 0.97, "charge": 0.29, "angle_from_the_leaving_atom": 117}, {"atoms": "Ge2–F6", "group": "F", "length_ang": 1.902, "bond_order": 0.47, "charge": -0.62, "hydrogen_bonds_accepted": 1, "angle_from_the_leaving_atom": 95}]}, {"point": "saddle 3", "what": "Between the two ends of its descents, Ge2–H5 breaks, H19 moves from O7 to O8, H20 moves from O8 to H5, H22 moves from O9 to O7 and H23 moves from O1 to O9.", "unstable_mode_per_cm": "965i", "that_mode_mostly_changes": ["H5–H20", "O8–H20"], "free_energy_at_25_C_kJ_per_mol": {"ωB97M-V": 129.3, "PBE0-D3(BJ)": 120.6, "r²SCAN-D4": 107.0, "LC-ωPBE-D3(BJ)": 131.2, "ωB97M-V in C-PCM": 136.4}, "energy_without_thermal_terms_by_ωB97M-V_kJ_per_mol": 81.0, "centre": "Ge2", "centre's_charge": 0.81, "centre's_neighbours": [{"atoms": "Ge2–H5", "group": "H, which leaves", "length_ang": 1.822, "bond_order": 0.44, "charge": -0.27}, {"atoms": "Ge2–O1", "group": "OH", "length_ang": 1.857, "bond_order": 0.68, "charge": -0.84, "hydrogen_bonds_accepted": 1, "angle_from_the_leaving_atom": 87}, {"atoms": "Ge2–Ge3", "group": "GeH₃", "length_ang": 2.444, "bond_order": 0.93, "charge": 0.27, "angle_from_the_leaving_atom": 88}, {"atoms": "Ge2–Ge4", "group": "GeH₃", "length_ang": 2.446, "bond_order": 0.93, "charge": 0.24, "angle_from_the_leaving_atom": 93}, {"atoms": "Ge2–F6", "group": "F", "length_ang": 1.941, "bond_order": 0.4, "charge": -0.69, "hydrogen_bonds_accepted": 0, "angle_from_the_leaving_atom": 173}], "other_changing_bonds": [{"atoms": "H5–H20", "length_ang": 1.075, "bond_order": 0.32}, {"atoms": "O7–H19", "length_ang": 1.504, "bond_order": 0.21}, {"atoms": "O8–H19", "length_ang": 1.04, "bond_order": 0.63}, {"atoms": "O8–H20", "length_ang": 1.159, "bond_order": 0.48}]}, "the products' complex"], "barrier_at_25_C_kJ_per_mol": {"ωB97M-V": 129.3, "PBE0-D3(BJ)": 120.6, "r²SCAN-D4": 107.0, "LC-ωPBE-D3(BJ)": 131.2, "ωB97M-V in C-PCM": 136.4}}, "net_reaction": {"about": "That bond's reaction with the neutral reagent, between separate molecules in the continuum with no explicit water, each at 1 mol/L but for water, which is pure. Against eight measured equilibria, ωB97M-V's net reactions are 28 kJ/mol (109%) too favourable for the four in which HF replaces a borate's OH, and 6 (47%) off on average for the rest. Against the NBS tables (Wagman et al., J. Phys. Chem. Ref. Data 11, Suppl. 2, 1982), ωB97M-V in SMD hydrates a lone HF 14 kJ/mol (43%) too weakly, and a water 4 kJ/mol (16%) too strongly, which by itself makes the side with HF too high.", "smiles": "F + [OH][GeH]([GeH3])[GeH3] >> [H][H] + [OH][Ge]([F])([GeH3])[GeH3]", "free_energy_at_25_C_kJ_per_mol": {"ωB97M-V": -52.0, "PBE0-D3(BJ)": -42.6, "r²SCAN-D4": -57.4, "LC-ωPBE-D3(BJ)": -46.2, "CCSD(T)": -43.9, "ωB97M-V in C-PCM": -50.6}, "energy_without_thermal_terms_by_ωB97M-V_kJ_per_mol": -48.3}, "other_saddles_or_held_points": {"about": "These are the structures' own B3LYP-D4 energies, with no thermal terms, above the reactants' complex. None is on the paths above.", "list": [{"between": ["the reactants' complex", "an adduct"], "is_a_saddle": true, "energy_kJ_per_mol": 41.3, "changing_bonds_ang": ["O–H 1.20", "Ge–O 2.68", "F–H 1.34", "O–H 1.07", "O–H 1.23"]}, {"between": ["an adduct", "a side reaction's product"], "is_a_saddle": true, "energy_kJ_per_mol": 41.3, "changing_bonds_ang": ["O–Ge 2.69", "F–H 1.34", "O–H 1.07", "O–H 1.22", "O–H 1.20"]}, {"between": ["the reactants' complex", "an adduct"], "is_a_saddle": true, "energy_kJ_per_mol": 100.6, "changing_bonds_ang": ["Ge–F 2.18", "F–H 2.76"]}]}, "starts_in_the_search": 9370, "series": ["Ge–H, with OH or GeH₃ on the centre, in which what changes is the number of GeH₃ groups on the centre", "M(OH)–H with two M′H₃ groups, in which what changes is the elements M and M′", "Ge(GeH₃)₂(OH)–H with each etchant"], "structures_ang": {"the separate cluster": ["O 2.057 -0.289 0.924", "Ge 0.764 0.193 -0.300", "Ge -0.419 -1.825 -1.007", "Ge -0.672 1.883 0.724", "H 1.656 -0.690 1.712", "H 1.636 0.779 -1.431", "H -1.472 -1.474 -2.078", "H 0.562 -2.861 -1.594", "H -1.140 -2.458 0.201", "H -1.389 1.284 1.951", "H 0.155 3.101 1.184", "H -1.737 2.357 -0.285"], "the reactants' complex": ["O -1.415 0.568 -0.762", "Ge -1.664 -0.016 0.999", "Ge 0.451 0.298 2.181", "Ge -2.383 -2.339 0.795", "H -2.773 0.943 1.476", "F -0.517 2.728 -1.112", "O 0.149 -1.220 -1.966", "O 2.605 -0.185 -1.447", "O 2.113 2.365 -0.574", "H -0.841 -0.085 -1.261", "H 0.860 1.784 2.197", "H 1.553 -0.522 1.489", "H 0.296 -0.194 3.634", "H -2.655 -2.919 2.196", "H -1.260 -3.153 0.122", "H -3.661 -2.441 -0.058", "H -0.933 1.750 -0.948", "H 1.068 -0.890 -1.787", "H 0.056 -2.024 -1.432", "H 3.159 -0.104 -2.239", "H 2.453 0.745 -1.140", "H 2.178 2.367 0.394", "H 1.163 2.546 -0.757"], "saddle 1": ["O -0.431 0.300 -1.282", "Ge 1.051 -0.416 -0.401", "Ge 2.709 1.232 0.303", "Ge 0.847 -2.782 0.161", "H 0.151 -0.052 1.185", "F 1.816 -0.705 -2.163", "O -1.924 0.716 1.499", "O -1.414 2.614 -0.257", "O -2.762 -0.843 -0.458", "H -0.239 0.269 -2.234", "H 3.157 0.905 1.741", "H 2.039 2.622 0.300", "H 3.942 1.264 -0.623", "H -0.647 -3.167 0.100", "H 1.640 -3.692 -0.798", "H 1.350 -2.997 1.602", "H -0.971 1.874 -0.747", "H -2.413 0.088 0.879", "H -0.831 0.306 1.380", "H -0.695 3.203 0.018", "H -1.843 1.565 0.959", "H -2.601 -1.780 -0.268", "H -1.931 -0.526 -0.897"], "the products' complex": ["O -1.173 -1.102 0.685", "Ge -0.195 0.138 1.576", "Ge -1.632 2.107 1.811", "Ge 2.133 0.129 0.806", "H -0.191 2.756 -1.367", "F -0.114 -0.599 3.242", "O 0.479 -3.017 -0.350", "O 0.664 -1.472 -2.622", "O -1.663 -0.180 -1.883", "H -0.599 -1.853 0.377", "H -2.567 2.178 0.592", "H -0.753 3.366 1.879", "H -2.452 1.963 3.105", "H 2.735 -1.262 1.072", "H 2.162 0.440 -0.699", "H 2.917 1.202 1.581", "H -1.588 -0.464 -0.940", "H 1.318 -2.963 0.133", "H 0.638 -2.518 -1.190", "H 1.390 -0.844 -2.481", "H -0.155 -0.951 -2.432", "H -1.515 0.778 -1.859", "H 0.159 2.167 -1.036"], "saddle 2": ["O 1.193 0.765 1.666", "Ge 0.287 0.968 -0.070", "Ge 1.360 -0.884 -1.236", "Ge 0.959 3.215 -0.715", "H -1.068 0.817 0.636", "F -1.022 0.971 -1.869", "O -2.478 -0.984 -1.095", "O 0.080 -1.390 2.466", "O -1.322 -2.364 0.741", "H 2.153 0.679 1.572", "H 2.399 -1.590 -0.333", "H 0.356 -1.946 -1.728", "H 2.107 -0.342 -2.476", "H -0.235 4.193 -0.650", "H 2.074 3.760 0.205", "H 1.491 3.216 -2.164", "H -3.315 -0.613 -0.775", "H -1.754 -1.745 0.039", "H -1.942 -0.198 -1.429", "H -0.464 -1.176 3.240", "H 0.567 -0.520 2.193", "H -0.665 -1.845 1.535", "H -0.762 -2.988 0.249"], "intermediate 1": ["O 1.175 1.611 -1.224", "Ge 1.004 -0.167 0.557", "Ge -0.070 -1.492 -1.187", "Ge 3.435 -0.014 0.575", "H 0.226 1.006 1.172", "F 0.711 -1.352 2.016", "O -2.011 -1.511 1.958", "O -2.861 0.758 0.607", "O -1.470 2.224 -1.261", "H 0.218 1.859 -1.321", "H 0.804 -1.459 -2.457", "H -1.469 -0.952 -1.534", "H -0.201 -2.952 -0.708", "H 4.027 -1.133 1.454", "H 3.963 -0.172 -0.863", "H 3.886 1.352 1.126", "H -3.197 1.333 1.310", "H -2.226 -2.292 1.425", "H -1.034 -1.537 2.053", "H -1.903 2.010 -2.101", "H -2.514 -0.041 1.075", "H 1.439 1.257 -2.087", "H -1.931 1.664 -0.588"], "saddle 3": ["O 0.110 1.347 -1.172", "Ge -0.567 -0.380 -1.075", "Ge -0.460 -1.705 -3.126", "Ge -1.432 -1.141 1.083", "H 1.131 -0.931 -0.713", "F -2.278 0.434 -1.497", "O 1.015 1.181 2.589", "O 2.381 -0.287 1.024", "O -0.499 2.773 1.037", "H 1.077 1.323 -1.112", "H 0.541 -1.055 -4.106", "H -1.831 -1.823 -3.823", "H 0.050 -3.120 -2.781", "H -2.587 -2.139 0.845", "H -0.346 -1.842 1.925", "H -1.990 0.054 1.882", "H -1.444 2.662 1.224", "H 0.424 0.615 3.110", "H 1.814 0.322 1.648", "H 1.723 -0.611 0.126", "H 3.102 0.259 0.663", "H 0.412 1.780 2.065", "H -0.346 2.285 0.183"]}, "run_times": ["search by a learned potential (OrbMol-v2) plus a model of solvation, 4 runs (11 to 23 atoms): 18 to 1,350 s each on 16 vCPUs (AMD EPYC).", "convergence of saddles, with the descents to their ends, by B3LYP-D4 in C-PCM water, in PySCF, 10 runs (23 atoms): 82 to 1,136 s each on 8 vCPUs (AMD EPYC, Intel Xeon).", "relaxation of the lowest candidates by B3LYP-D4 in C-PCM water, in PySCF, 3 runs (23 atoms): 284 to 466 s each on 8 vCPUs (AMD EPYC, Intel Xeon).", "vibrations by B3LYP-D4 in C-PCM water, in PySCF, 8 runs (12 to 23 atoms): 124 to 1,087 s each on 16 vCPUs (AMD EPYC, Intel Xeon).", "def2-TZVPD single points in PySCF, in four functionals in SMD water, and in ωB97M-V also in C-PCM and a vacuum, 12 runs (2 to 23 atoms): 5 to 954 s each on 4 vCPUs (AMD EPYC, Intel Xeon).", "relaxation of the lowest candidates by B3LYP-D4 in C-PCM water, in PySCF, 5 runs (2 to 12 atoms): 12 to 145 s each on 4 vCPUs (AMD EPYC).", "vibrations by B3LYP-D4 in C-PCM water, in PySCF, 3 runs (2 to 11 atoms): 4 to 113 s each on 4 vCPUs (AMD EPYC).", "search by a learned potential (OrbMol-v2) plus a model of solvation, 2 runs (2 atoms): 11 to 13 s each on 4 vCPUs (AMD EPYC)."]}